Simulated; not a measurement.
{"formula": "HfCoCuIn", "space_group": "F-43m", "property": "plasma frequency and Fermi velocity", "method": {"name": "r²SCAN", "program": "The DFT code and BoltzTraP2 26.3.1", "known_error": "In our tests on 28 metals, its plasma frequencies missed the measured ones by 13% in the median and were mostly too high, most of all in the magnets Fe and FeSn, at 1.7 and 2.6 times the measured."}, "notes": ["BoltzTraP2 interpolated the bands from 1248 irreducible k-points. The sums over the Fermi surface are at 300 K, without spin–orbit coupling, averaged over magnetic domains. The plasma frequency is Drude's, unscreened. All electrons are taken to have one mean free path λ, which isn't calculated. Correlations that make electrons heavier are left out.", "These are the figures of the magnetic order that is given, and can change much with that order.", "The remaining notes are on the crystal's structure and ground state.", "r²SCAN puts the magnetic metals Cr, Fe and Co too low in energy beside many of their compounds, so one that has been made can seem unstable, most of all where that element is among its competing phases.", "r²SCAN can give a metal moments that are too large, or that the real one lacks, and can choose the wrong order."], "caution": "The crystal's structure or ground state is in some doubt; see the notes after the results.", "values": {"plasma_frequency_eV": 2.26, "rms_fermi_velocity_1e5_m_per_s": 3.23, "resistivity_times_mean_free_path_1e-16_ohm_m2": 33.5}, "structure": {"cell": {"a": 6.318}, "sites": [["Hf", "4a", 0, 0, 0], ["Co", "4c", 0.25, 0.25, 0.25], ["Cu", "4d", 0.75, 0.75, 0.75], ["In", "4b", 0.5, 0.5, 0.5]], "relaxed_in": "r²SCAN", "starting_structure": "a calculated one from the Open Quantum Materials Database"}, "ground_state": {"method": "r²SCAN", "program": "dft", "energy_above_hull_meV_per_atom": 39, "magnetic_order": "antiferromagnetic"}, "notes_on_the_results": {"notes": ["On their own k-mesh, these sums have 0.30 states per eV and atom at the Fermi level.", "The remaining notes are on the crystal's structure and ground state.", "In its magnetic order, a distortion strains the crystal by up to 0.3% and shifts atoms by up to 0.01 Å, which is averaged out in the structure that is given."]}, "run_times": {"this_property": ["r²SCAN single point with band energies, 8 runs (8 atoms, 864 k-points, spin-polarised): from 21 s (bands at 88 k-points) to 67 s (bands at 624 k-points) on 16 vCPUs (AMD EPYC), summing to 6.0 min.", "BoltzTraP2, band interpolation and Boltzmann transport, 4 runs (8 atoms, 8 bands): from 5 s (88 irreducible k-points) to 14 s (1,248 irreducible k-points) on 4 vCPUs (AMD EPYC), summing to 33 s.", "Together these used 98 vCPU-minutes."]}}